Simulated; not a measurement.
{"formula": "NiCO3", "space_group": "R-3c", "property": "the elastic constants, and the bulk, shear and Young's moduli", "method": {"name": "small strains, starting from the crystal as relaxed in PBEsol", "program": "our DFT code", "run_in": "PBEsol", "as_run": ["Our DFT code strained the relaxed crystal, in PBEsol."], "by_quantity": ["bulk modulus: PBEsol, Hill's mean"], "in_general": "The cell is strained slightly along each independent direction, its atoms are relaxed, and the elastic constants are read from the stresses, in the ground state's own method and magnetic order. The moduli are Hill's means for a dense polycrystal at 0 K. They say how a perfect crystal gives at first, and nothing of when it yields or breaks. Our DFT code, VASP or ABINIT gives the forces and stresses, and our own scripts fit the constants to them. Outside our DFT code they also relax the atoms, and they correct VASP's stress for its cutoff."}, "notes": ["Our DFT code strained the relaxed crystal, in PBEsol."], "values": {"bulk_modulus_in_GPa": 146, "shear_modulus_in_GPa": 76, "Young's_modulus_in_GPa": 193}, "structure": {"cell": {"a": 4.57, "c": 14.5}, "sites": [["Ni", "6b", 0, 0, 0], ["C", "6a", 0, 0, 0.25], ["O", "18e", 0.2821, 0, 0.25]], "relaxed_in": "PBEsol", "starting_structure": "a measured one from the Crystallography Open Database"}, "notes_on_the_results": {"notes": ["Elastic constants in GPa (atoms relaxed under strains of about 1%, x along a and y in the plane of a and b): C₁₁ = 308, C₁₂ = 109, C₁₃ = 91.2, C₃₃ = 174, C₄₄ = 67.5, C₁₄ = 23.2.", "A polycrystal, by Hill's mean: bulk modulus 146 GPa, shear modulus 75.5 GPa, Young's modulus 193 GPa, Poisson's ratio 0.28."]}, "run_times": {"this_calculation": ["Our DFT code, PBEsol relaxation in a fixed cell for the elastic constants, 5 runs (10 atoms, 200 k-points, spin-polarised): from 3 s (1 step) to 26 s (5 steps) on 16 vCPUs (AMD EPYC), summing to 84 s."]}}